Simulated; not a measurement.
{"material": "amorphous Tm₀.₇Al₀.₃O₀.₉₁N₀.₃₉ on SiGe₃", "family": "amorphous insulators on silicon, germanium and other cubic channels", "design": {"channel": "SiGe3", "host": "Tm", "guest": "Al", "share": 0.3, "nitrogen": 0.3}, "what": "one cell of amorphous Tm₀.₇Al₀.₃O₀.₉₁N₀.₃₉", "formula": "Al14Tm32N18O42", "method": "Quenched from the melt with the learned potential PET-MAD, which also gave the vibrations, and relaxed with its cell in r²SCAN (our DFT code). The gap with vibrations is from one snapshot, so its difference from the gap at rest is noisy. A gap is at Γ. It passes over one filled level for every 20 anions, and up to as many empty ones that are spread over fewer than ten atoms. The optical permittivity is from r²SCAN in VASP.", "check_against_measurements": {"summary": "This method failed its check, against internal photoemission from one group on 12 channels and photoemission from seven groups on silicon. Between channels, a change in the insulator's conduction edge over the channel's valence edge was 0.68 eV off (root mean square), where 0.5 was allowed and predicting no change gives 0.70. A change of insulator was 0.69 eV off for electrons, against 0.64, and 0.87 for holes, against 0.92. Without silica, both were about twice as far off as predicting no change. Against internal photoemission, the conduction edges of insulators other than silica lay 0.5 eV too low on silicon, on average, and 0.5 eV too high on germanium. Barriers for holes were 0.7 eV too high on average, and Al₂O₃'s and HfO₂'s on silicon 0.9 to 2.3 eV too high. Nine of the alloy channels weren't compared, SiGe among them. The channel's gap, which the barrier for electrons subtracts, is unchecked, as are the density, the permittivity and the bonds.", "properties": {}}, "known_limit": "Where our DFT code holds a lanthanide's 4f shell in the core, it uses pslibrary's PAW files with an added f projector. That projector was set by agreement with VASP, so a repeat in VASP isn't wholly independent.", "caveats": ["The learned potential treated Tm as Lu. DFT has Tm with its 4f shell in the core, so the edges leave out any 4f levels.", "By our own rule, a cell is partly crystallised if its cations' strongest Bragg peak is over half a perfect crystal's. Glassy ones have 0.15 to 0.4 of it, and some lie between.", "The hybrid's gaps of these glasses can miss those of real films by about 2 eV either way. Silica's is 9.9 eV against a measured 8.9 (Afanas'ev and Stesmans, 2000)."], "quench_ps": 14.1, "partly_crystallised": false, "density_g_cm3": 7.715, "optical_permittivity_zz": 4.172, "gap_ev": {"r2scan": 2.975, "hse06": 3.733, "dielectric_dependent_pbe0": 4.378, "dielectric_dependent_pbe0_with_vibrations": 4.22}, "cations": {"Al": {"anions_around": 4.071, "median_bond_angstrom": 1.817}, "Tm": {"anions_around": 5.969, "median_bond_angstrom": 2.267}}, "largest_force_left_ev_angstrom": 0.015, "structure_from_learned_potential": {"lattice_angstrom": [[11.28, 0.0, 0.0], [0.0, 11.28, 0.0], [0.0, 0.0, 11.28]], "sites_fractional": [["O", 0.713, 0.5178, 0.8567], ["O", 0.7366, 0.4126, 0.3931], ["O", 0.8158, 0.9676, 0.884], ["Tm", 0.9822, 0.9322, 0.9819], ["N", 0.6439, 0.1565, 0.129], ["O", 0.1438, 0.0618, 0.5454], ["Tm", 0.4417, 0.7677, 0.9413], ["Tm", 0.2486, 0.0304, 0.0446], ["Tm", 0.7053, 0.8367, 0.9408], ["O", 0.8631, 0.0929, 0.6709], ["Tm", 0.6213, 0.4912, 0.0285], ["O", 0.0057, 0.5251, 0.2582], ["N", 0.8009, 0.4669, 0.1095], ["Tm", 0.3007, 0.7218, 0.3963], ["Tm", 0.1078, 0.4526, 0.4031], ["O", 0.3467, 0.1392, 0.7643], ["Al", 0.6945, 0.077, 0.6627], ["Tm", 0.1884, 0.5409, 0.9066], ["O", 0.1938, 0.8819, 0.3907], ["O", 0.4065, 0.5468, 0.5856], ["Al", 0.4999, 0.2445, 0.1121], ["Al", 0.3911, 0.6807, 0.667], ["Tm", 0.3725, 0.5436, 0.1648], ["Tm", 0.3734, 0.3098, 0.8798], ["N", 0.5299, 0.3964, 0.1885], ["N", 0.2568, 0.7178, 0.9689], ["Tm", 0.3081, 0.0242, 0.3232], ["O", 0.0702, 0.2202, 0.7038], ["O", 0.4658, 0.3423, 0.7033], ["N", 0.0397, 0.3016, 0.128], ["Al", 0.1219, 0.2211, 0.552], ["O", 0.8985, 0.2391, 0.8975], ["O", 0.9994, 0.583, 0.7747], ["O", 0.7264, 0.9193, 0.6058], ["Tm", 0.7209, 0.3268, 0.2208], ["N", 0.6477, 0.1795, 0.5439], ["Al", 0.2493, 0.7892, 0.1184], ["N", 0.5427, 0.9442, 0.9286], ["O", 0.8366, 0.3359, 0.6766], ["Al", 0.0678, 0.9396, 0.4664], ["N", 0.427, 0.1811, 0.2615], ["O", 0.409, 0.7788, 0.5454], ["O", 0.6768, 0.8784, 0.1226], ["Tm", 0.4491, 0.1851, 0.5923], ["Tm", 0.7468, 0.1311, 0.9606], ["Al", 0.4274, 0.3333, 0.3163], ["Al", 0.6493, 0.6313, 0.7561], ["N", 0.3611, 0.9025, 0.1607], ["O", 0.4836, 0.3518, 0.4567], ["N", 0.5078, 0.6958, 0.7806], ["Tm", 0.0794, 0.6737, 0.6086], ["O", 0.5286, 0.0201, 0.6865], ["Tm", 0.8205, 0.2658, 0.4891], ["Tm", 0.0166, 0.7048, 0.1671], ["O", 0.532, 0.6568, 0.0736], ["O", 0.7938, 0.176, 0.3214], ["Tm", 0.6051, 0.755, 0.2594], ["Tm", 0.8618, 0.5177, 0.6607], ["N", 0.982, 0.832, 0.554], ["O", 0.3089, 0.9307, 0.852], ["O", 0.243, 0.7068, 0.7226], ["O", 0.5579, 0.3383, 0.9367], ["Tm", 0.5919, 0.1196, 0.3672], ["Al", 0.9958, 0.1952, 0.0138], ["O", 0.0306, 0.5527, 0.028], ["O", 0.1073, 0.1064, 0.9404], ["O", 0.6928, 0.6776, 0.4139], ["O", 0.877, 0.748, 0.2824], ["Tm", 0.8446, 0.5688, 0.358], ["O", 0.9469, 0.9858, 0.3625], ["Al", 0.3384, 0.4162, 0.6363], ["Tm", 0.8919, 0.898, 0.7114], ["N", 0.0677, 0.891, 0.8087], ["Tm", 0.8821, 0.6028, 0.9232], ["O", 0.1941, 0.6025, 0.4806], ["O", 0.4362, 0.042, 0.4635], ["O", 0.2631, 0.4373, 0.7698], ["Tm", 0.5446, 0.9028, 0.537], ["Tm", 0.5219, 0.0014, 0.1073], ["O", 0.8896, 0.7635, 0.0191], ["N", 0.6427, 0.9303, 0.3556], ["Tm", 0.1661, 0.0595, 0.7549], ["N", 0.9571, 0.5448, 0.5087], ["Tm", 0.8201, 0.844, 0.4433], ["O", 0.2594, 0.3036, 0.5544], ["O", 0.2873, 0.4083, 0.2873], ["O", 0.4623, 0.6372, 0.3251], ["O", 0.7777, 0.7248, 0.7858], ["O", 0.1124, 0.8671, 0.1051], ["Tm", 0.0046, 0.159, 0.2751], ["Al", 0.2037, 0.808, 0.8382], ["Tm", 0.6442, 0.3483, 0.7572], ["Al", 0.4439, 0.0195, 0.8205], ["O", 0.673, 0.1684, 0.7941], ["Al", 0.9663, 0.4442, 0.1264], ["N", 0.0241, 0.2724, 0.4351], ["Tm", 0.7915, 0.0015, 0.2219], ["O", 0.6698, 0.5336, 0.6333], ["N", 0.3794, 0.1664, 0.0239], ["O", 0.2245, 0.672, 0.2179], ["Tm", 0.2377, 0.2907, 0.1425], ["Al", 0.9198, 0.2198, 0.7442], ["O", 0.1794, 0.1081, 0.2089], ["Tm", 0.5631, 0.5257, 0.468], ["N", 0.9068, 0.0814, 0.0929], ["N", 0.2972, 0.4309, 0.0222]]}, "structure_after_r2scan": {"lattice_angstrom": [[11.137, 0.074, -0.038], [0.074, 11.261, -0.022], [-0.038, -0.022, 11.511]], "sites_fractional": [["O", 0.7123, 0.5201, 0.8589], ["O", 0.7367, 0.413, 0.3923], ["O", 0.813, 0.964, 0.8803], ["Tm", 0.9812, 0.9331, 0.9793], ["N", 0.6415, 0.1539, 0.1334], ["O", 0.1432, 0.0607, 0.5523], ["Tm", 0.4397, 0.773, 0.9474], ["Tm", 0.2512, 0.036, 0.038], ["Tm", 0.7038, 0.8329, 0.9348], ["O", 0.8647, 0.0874, 0.6739], ["Tm", 0.619, 0.4886, 0.0258], ["O", 0.004, 0.5243, 0.2623], ["N", 0.7996, 0.4698, 0.1081], ["Tm", 0.3042, 0.7218, 0.3949], ["Tm", 0.1159, 0.4501, 0.4048], ["O", 0.3493, 0.1393, 0.7672], ["Al", 0.6957, 0.075, 0.6583], ["Tm", 0.1872, 0.5451, 0.9069], ["O", 0.1994, 0.8851, 0.3935], ["O", 0.4094, 0.546, 0.5951], ["Al", 0.4956, 0.2406, 0.1228], ["Al", 0.3964, 0.6822, 0.6721], ["Tm", 0.3743, 0.549, 0.1638], ["Tm", 0.3773, 0.3107, 0.882], ["N", 0.5292, 0.395, 0.1883], ["N", 0.2528, 0.7246, 0.9709], ["Tm", 0.3065, 0.0252, 0.3154], ["O", 0.0671, 0.2222, 0.7025], ["O", 0.466, 0.3394, 0.7029], ["N", 0.0332, 0.3006, 0.1259], ["Al", 0.1202, 0.2209, 0.5538], ["O", 0.8894, 0.2383, 0.8947], ["O", 0.0064, 0.579, 0.7802], ["O", 0.7281, 0.9179, 0.6003], ["Tm", 0.7223, 0.3282, 0.2196], ["N", 0.6493, 0.1754, 0.54], ["Al", 0.2406, 0.7927, 0.12], ["N", 0.5458, 0.9557, 0.9311], ["O", 0.8348, 0.3332, 0.6745], ["Al", 0.0716, 0.9401, 0.4687], ["N", 0.4219, 0.1849, 0.264], ["O", 0.412, 0.7741, 0.5484], ["O", 0.6796, 0.8732, 0.1167], ["Tm", 0.4481, 0.1843, 0.5908], ["Tm", 0.7324, 0.1279, 0.956], ["Al", 0.4272, 0.3381, 0.3159], ["Al", 0.6522, 0.6309, 0.7563], ["N", 0.3553, 0.9044, 0.1556], ["O", 0.4845, 0.3538, 0.4539], ["N", 0.512, 0.7017, 0.7874], ["Tm", 0.0865, 0.6713, 0.6111], ["O", 0.5279, 0.0155, 0.6804], ["Tm", 0.8209, 0.2654, 0.4881], ["Tm", 0.0044, 0.7048, 0.1665], ["O", 0.5301, 0.6562, 0.0742], ["O", 0.7962, 0.1753, 0.3205], ["Tm", 0.6269, 0.7477, 0.2583], ["Tm", 0.8673, 0.5159, 0.6647], ["N", 0.9866, 0.8299, 0.5522], ["O", 0.3144, 0.929, 0.8477], ["O", 0.247, 0.7055, 0.7272], ["O", 0.5665, 0.3347, 0.931], ["Tm", 0.5912, 0.1214, 0.365], ["Al", 0.9872, 0.1961, 0.0113], ["O", 0.0308, 0.5543, 0.0336], ["O", 0.1017, 0.1084, 0.9376], ["O", 0.6961, 0.6801, 0.429], ["O", 0.8523, 0.7466, 0.2747], ["Tm", 0.8459, 0.5667, 0.3683], ["O", 0.9512, 0.9826, 0.361], ["Al", 0.337, 0.4176, 0.6428], ["Tm", 0.8922, 0.8938, 0.7114], ["N", 0.0691, 0.8925, 0.8081], ["Tm", 0.8829, 0.6001, 0.9234], ["O", 0.1986, 0.6038, 0.4805], ["O", 0.435, 0.0428, 0.4592], ["O", 0.2626, 0.4376, 0.7739], ["Tm", 0.5439, 0.9015, 0.5299], ["Tm", 0.5257, 0.995, 0.1135], ["O", 0.8865, 0.7623, 0.0156], ["N", 0.6413, 0.928, 0.3471], ["Tm", 0.1667, 0.0611, 0.7549], ["N", 0.9629, 0.5403, 0.5141], ["Tm", 0.8214, 0.8456, 0.4438], ["O", 0.2561, 0.3092, 0.5571], ["O", 0.2861, 0.4143, 0.2848], ["O", 0.4713, 0.6383, 0.3264], ["O", 0.7836, 0.7217, 0.781], ["O", 0.0985, 0.8635, 0.1125], ["Tm", 0.0032, 0.1591, 0.2722], ["Al", 0.2059, 0.8096, 0.8377], ["Tm", 0.6461, 0.3494, 0.7575], ["Al", 0.4488, 0.0171, 0.8142], ["O", 0.6705, 0.1656, 0.7858], ["Al", 0.9651, 0.4465, 0.1291], ["N", 0.0263, 0.2695, 0.4319], ["Tm", 0.7936, 0.998, 0.2187], ["O", 0.6702, 0.5311, 0.6374], ["N", 0.3741, 0.1766, 0.0283], ["O", 0.225, 0.6756, 0.2187], ["Tm", 0.2359, 0.2953, 0.1408], ["Al", 0.9162, 0.2169, 0.745], ["O", 0.1782, 0.1094, 0.2021], ["Tm", 0.562, 0.5285, 0.4732], ["N", 0.901, 0.0815, 0.088], ["N", 0.299, 0.4366, 0.0226]]}, "run_times": ["r²SCAN and HSE06 on the channel's crystal in our DFT code (8 atoms): 227 s on 16 vCPUs (AMD EPYC).", "melt, quench and vibrations of the glass with PET-MAD, 6 runs (106 atoms): 1,789 to 2,173 s each on 4 vCPUs (AMD EPYC).", "r²SCAN relaxation of the glass in our DFT code, 6 runs (106 atoms): 152 to 330 s each on 16 vCPUs (AMD EPYC, Intel Xeon).", "levels of the glass in our DFT code, once with HSE06 and twice with dielectric-dependent PBE0, 6 runs (106 atoms): 190 to 588 s each on 16 vCPUs (AMD EPYC, Intel Xeon).", "melt and quench of the insulator on the channel with PET-MAD, 10 runs (231 atoms): 570 to 1,096 s each on 16 vCPUs (AMD EPYC, Intel Xeon).", "r²SCAN relaxation of the stack in our DFT code, 10 runs (231 atoms): 243 to 454 s each on 16 vCPUs (AMD EPYC)."]}